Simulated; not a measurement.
{"what": "Modifying a surface, as before an etch: O replaced by 2 Cl, on bare α-quartz SiO₂(0001), closed by siloxane bridges", "coverage": "1 exchange in the cell, which is 0.7 per nm², or 1/7 for each (1×1) cell of the unreconstructed face", "series": "The coverage changes, through 1, 2, 4, 5, 7 and 10 in the cell.", "method": "Plane-wave PAW DFT in our DFT code, with a smooth cutoff centred on 570 eV, a Γ-centred 2×2 mesh, a dipole correction, and Gaussian smearing of 0.02 eV, extrapolated to zero. Slabs and gases were relaxed in r²SCAN+rVV10. RPBE, rev-vdW-DF2 and HSE06 are single points on the r²SCAN+rVV10 structures and lattice, and of those only rev-vdW-DF2 has dispersion. The cell keeps the untreated lattice, so a modified layer can be strained. Energies have no zero-point, thermal or spin–orbit terms, and none is a barrier. Each slab's energy had a search for lower electronic states, spin-polarised ones included (a lighter one in HSE06). Each gas is the lowest of a few shapes, in each functional's own lowest spin, which needn't be the measured ground state.", "starting_surface": "H₁₄O₇₇Si₃₅, over 143.6 Å². The slab was cut from the bulk crystal, with five planes of Si. Its lowest layers are held at the bulk's places, and their cut bonds are capped with OH. Its top was annealed with the learned potential PET-MAD-S 1.6, and r²SCAN+rVV10 then chose among several forms. Its highest filled level lies at its back.", "search": "Basin hopping with short anneals, on the learned potentials PET-MAD-XS and PET-MAD-S (1.6), which have no spin, tried 4,844 structures, with the added atoms on the surface, in its bonds and beneath it. The lowest structures at a neighbouring coverage (after a further search) and with other added elements were also tried here, first on a learned potential. The structure shown was missed by this coverage's own search, and made from the lowest with another element in the added one's place. The surface's own atoms could move, but none was added or lost beyond the exchange, which fixes only the net composition. A structure didn't count if a molecule had come off, if two like added atoms had bonded, if one lay among the held atoms, or if it stood over 6 Å above the starting top. DFT calculated 9 of them and relaxed 5, with PET-MAD-S choosing the optimiser's steps. The lowest in this cell needn't be the real surface's form, nor one that it can reach.", "known_errors": "This surface's values haven't been checked against measurements. On elemental metals, r²SCAN+rVV10 overbound 14 measured adatoms by a mean 12% of their bonds (0.41 eV), and RPBE erred by 5%. Against nine measured enthalpies of reactions among main-group gases, the bare electronic energies were off by a mean 2% (0.16 eV) in r²SCAN+rVV10, 8% in RPBE, 5% in rev-vdW-DF2 and 2% in HSE06. Against four of tungsten's fluorides, which also lack spin–orbit coupling, r²SCAN+rVV10 overbound by a mean 7% (0.9 eV). Removal energies haven't been checked against measurements, and aren't etch rates. They can jump by several eV between coverages, with how well the hole heals. Of about 1,600 whose remaining atoms another calculation also reached, a fifth were over 10% lower with the rest in its lowest known form. RPBE's removal energies can be far below the others'. In one test each on Si, TiN and HfO₂, relaxing the slabs in RPBE at its own volume raised them by 1, 5 and 19% (up to 0.65 eV), which closed under a fifth of that difference. A second search, twice as hard and from another seed, ended over 0.05 eV a cell above or below the first in 3 of 78 plain overlayers, and in 33 of 76 rebuilt layers. Those 33 differed by a median 3% of the mean reaction energy (0.04 eV), and four by over 10%. On the same structures and one k-point, VASP differed from our DFT code by a mean 0.7% in both 173 reaction energies (0.01 eV) and 100 removal energies (0.03 eV). Lower structures can still have been missed. A rebuilt layer's shift of levels depends on the structure that its search ended in, which all the methods share. In 76 such layers a second search moved it by a mean 22% (0.24 eV) in r²SCAN+rVV10, and by up to 2 eV, with a change of sign. It moved 78 plain overlayers' shifts by a mean 4%, and seven of those by 0.05 to 0.5 eV.", "lowest_structure_in_r²SCAN+rVV10": "Back bonds broken in the cell, besides those of the atoms that were exchanged: 1. Added atoms that lie beneath a neighbour: 0. Atoms other than H, N, O, S and halogens that lie over 1.2 Å from the starting places that they best match: 2 Si (up to 1.4 Å). New bonds among the surface's own atoms: 1 Si–O.", "reaction_energies_eV (negative is downhill)": [{"reaction": "O(surface) + 2 HCl(g) → 2 Cl(surface) + H₂O(g)", "mean_from_the_starting_surface": {"r²SCAN+rVV10": 0.08, "RPBE": -0.65, "rev-vdW-DF2": -0.18, "HSE06": -0.08}, "methods_on_its_sign": "they disagree"}, {"reaction": "O(surface) + Cl₂(g) → 2 Cl(surface) + 1/2 O₂(g)", "mean_from_the_starting_surface": {"r²SCAN+rVV10": 0.64, "RPBE": -0.1, "rev-vdW-DF2": 0.52, "HSE06": 0.57}, "methods_on_its_sign": "they disagree, though the two with dispersion agree"}], "the_modified_layer": {"about": "All in r²SCAN+rVV10, as means over each group. For the surface's own atoms, two numbers are the values before and after the modification. Bonds are judged by distance. A back bond joins two of the starting surface's atoms, other than H and terminal groups, and counts as broken once it's 25% longer or another atom has gone into it. ICOHP (more negative for a stronger covalent bond, and not a bond energy) and the bond order ICOBI come from our DFT code's own, still provisional projection, and compare only between bonds of the same elements. Bader's charges are left out where their basins are in doubt. Löwdin's depend on the projection, and show only trends.", "added_atoms": [{"atoms": "2 Cl, bonded to 1 Si", "height_over_those_Å": 1.9, "Bader_charge_e": -0.78, "Löwdin_charge_e": -0.21, "Cl–Si": {"length_Å": 2.013, "ICOHP_eV": -8.49, "ICOBI": 0.94}}], "lowest_and_highest_added_atom_over_the_starting_top_Å": [2.59, 2.64], "mean_distance_to_the_nearest_like_added_atom_Å": {"Cl": 4.27}, "the_surface's_atoms": [{"atoms": "2 Si, bonded to 1 Cl of the added atoms", "rise_Å": 1.35, "Bader_charge_e": [3.35, 3.3], "change_of_Löwdin_charge_e": -0.14, "back_bonds_an_atom": {"before": 4.0, "kept": 3.0, "broken": 0.5, "lost_in_the_exchange": 0.5}, "kept_back_bonds": {"to": "O", "length_Å": [1.607, 1.611], "ICOHP_eV": [-9.12, -8.78], "ICOBI": [0.758, 0.743]}}], "broken_back_bonds_in_the_cell": 1}, "levels_eV": {"about": "The edges are the highest filled and lowest empty levels on the mesh, from the vacuum over the top face. The whole slab's are often states of its untreated back, so the upper half's take only levels with a third or more of their weight above about the starting slab's middle, and can jump by 1 eV or more as a level crosses that share. They are a thin slab's, which may be surface states, and aren't the bulk's ionisation energy or electron affinity.", "edges": {"r²SCAN+rVV10": {"before": {"whole_slab": [-8.75, -2.26], "upper_half": [-8.84, -1.56]}, "after": {"whole_slab": [-8.62, -2.32], "upper_half": [-8.62, -2.32]}}, "HSE06": {"before": {"whole_slab": [-9.69, -1.99], "upper_half": [-9.74, -1.36]}, "after": {"whole_slab": [-9.45, -2.04], "upper_half": [-9.45, -1.41]}}}, "rise_of_the_vacuum_level_over_the_held_atoms'_potential": {"r²SCAN+rVV10": 0.02, "RPBE": 0.03, "rev-vdW-DF2": 0.0, "HSE06": 0.01}}, "other_structures": {"others_that_r²SCAN+rVV10_relaxed_to_within_0.01_to_0.2_eV_a_cell": 0, "some_with_other_sites_or_bonds (which needn't be the next lowest)": [{"r²SCAN+rVV10_energy_above_this_one_eV_a_cell": 0.21, "added_atoms": "2 Cl bonded to 1 Si. Broken bonds of the surface's own: 0."}]}, "structure": {"about": "Relaxed in r²SCAN+rVV10, in Cartesian Å, and without its 63 deepest atoms.", "cell": [[12.878, 0.0, 0.0], [-6.439, 11.153, 0.0], [0.0, 0.0, 27.0]], "added": ["Cl 2.85 8.67 12.58", "Cl -1.42 8.43 12.52"], "others": ["Si 3.33 9.10 10.67", "Si -2.10 8.27 10.63", "O -3.71 8.43 10.62", "O 4.78 9.79 10.61", "O 2.21 10.02 10.00", "O 1.81 2.04 9.98", "O -1.78 6.83 9.98", "O 5.46 5.36 9.97", "O 6.52 0.35 9.95", "O 10.05 3.75 9.92", "O 3.89 0.47 9.91", "O 0.84 7.00 9.90", "O -0.79 2.10 9.90", "O 7.42 3.64 9.85", "O 2.80 5.25 9.82", "O 8.03 6.18 9.80", "O 3.39 7.77 9.75", "O 4.25 3.06 9.72", "O 8.90 1.43 9.67", "O -1.36 9.32 9.66", "O -5.95 10.96 9.66", "O -0.35 4.69 9.60", "O 6.74 8.37 9.56", "Si 8.22 7.75 9.50", "Si 5.90 9.73 9.45", "Si 6.93 5.10 9.35", "Si 3.28 1.84 9.33", "Si 8.00 0.15 9.32", "Si -1.26 10.88 9.32", "Si 0.50 1.37 9.31", "Si 4.18 4.61 9.31", "Si -1.36 3.48 9.30", "Si 8.77 2.99 9.29", "Si 2.30 6.69 9.29", "Si -0.47 6.27 9.26", "O -3.93 7.97 8.07", "O 5.17 9.83 8.01", "O 6.80 5.08 7.72", "O 3.13 1.76 7.72", "O -1.19 11.13 7.71", "O 1.41 11.11 7.71", "O 0.57 1.57 7.70", "O -1.51 3.31 7.69", "O 4.25 4.77 7.69", "O 2.16 6.63 7.68", "O 8.79 3.16 7.67", "O -0.44 6.47 7.64", "Si 5.57 4.68 6.75", "Si 0.10 11.00 6.75", "Si 1.88 1.48 6.74", "Si 10.10 3.04 6.73", "Si 0.90 6.28 6.71", "O 7.04 8.69 6.57", "Si 5.50 9.33 6.51", "Si -4.35 7.95 6.50", "O 5.57 3.19 6.13", "O 0.92 4.78 6.12", "O 0.00 9.53 6.11", "O 1.83 0.02 6.09", "O 10.07 1.57 6.08", "O 4.60 8.05 6.06", "O 8.94 6.46 5.94"]}, "beyond_DFT": {"method": "The RPA is exact exchange and the random-phase approximation's correlation on PBEsol's orbitals, in our DFT code, as single points without spin on the r²SCAN+rVV10 structures, and rSE adds renormalised single excitations. The slabs have one shifted k-point, or 2×2 where that needed a large correction, and 10 Å or more of vacuum, and the response a cutoff of 200 eV, with our DFT code's own corrections for the mesh and that cutoff. A 2×2 mesh moved three such energies by at most 2%, and six with large corrections by 1 to 22% (about 0.02 eV at most). 400 eV moved three on Si(100) by about 1%. These values haven't been checked against measurements.", "k_mesh": "1×1", "reaction": "O(surface) + 2 HCl(g) → 2 Cl(surface) + H₂O(g)", "mean_from_the_starting_surface_eV": {"RPA": 0.21, "RPA+rSE": 0.24}}, "run_times": ["r²SCAN+rVV10 relaxation of the starting surface in our DFT code, with other functionals' single points (126 atoms): 661 s on 16 vCPUs (AMD EPYC).", "r²SCAN+rVV10 relaxations of a gas in our DFT code, with other functionals' single points, 4 runs (2 to 3 atoms): 93 to 800 s each on 8 vCPUs (AMD EPYC).", "relaxations with the treatment undone, on the learned potential PET-MAD-S (1.6): 120 s on 16 vCPUs (AMD EPYC 9755).", "HSE06 single points in our DFT code, from r²SCAN+rVV10's states (126 atoms): 1,270 s on 32 vCPUs (Intel Xeon).", "basin hopping on the learned potentials PET-MAD-XS and PET-MAD-S (1.6), 3 runs (127 atoms): 1,249 to 1,589 s each on 16 vCPUs (AMD EPYC, Intel Xeon).", "r²SCAN+rVV10 relaxations of a coverage's candidates in our DFT code, with other functionals' single points, 2 runs (127 atoms): 547 to 1,552 s each on 16 vCPUs (Intel Xeon 6975P-C).", "relaxations with a learned potential, and not DFT, 2 runs (127 atoms): 1 s each on one shared H100.", "a look for atoms to remove, on the learned potential PET-MAD-S (1.6): 1 s on 16 vCPUs (Intel Xeon 6975P-C).", "HSE06 single points in our DFT code, from r²SCAN+rVV10's states (127 atoms): 42 s on one H100.", "the RPA on PBEsol's orbitals, in our DFT code, 4 runs (2 to 127 atoms): 12 to 78 s each on one H100."]}